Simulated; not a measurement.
{"formula": "Be", "space_group": "P6_3/mmc", "property": "the optical frequencies, with the atoms that move in each", "method": {"name": "lattice dynamics at Γ, starting from the crystal as relaxed in vdW-DF2", "program": "VASP 6.6.1", "run_in": "vdW-DF2", "as_run": ["VASP calculated the vibrations at Γ from displacements in vdW-DF2, for the relaxed crystal."], "in_general": "The harmonic frequencies at the zone centre of the primitive cell are calculated in the ground state's own method and magnetic order, for a metal or an insulator. They leave out the longitudinal shift, anharmonicity and the rest of the zone, so they can't show that a crystal is stable. Against 15 or more crystals' measurements, r²SCAN's and HSE06's highest frequency was typically 2 or 3% off, more if soft. Our DFT code gives the force constants, or VASP the forces on displaced atoms, from which our own scripts take them. The scripts impose the crystal's symmetry and the acoustic sum rule, and find the modes."}, "notes": ["VASP calculated the vibrations at Γ from displacements in vdW-DF2, for the relaxed crystal."], "values": {"lowest_optical_vibration_at_Γ_in_cm⁻¹": 471, "highest_vibration_at_Γ_without_the_longitudinal_shift_in_cm⁻¹": 693}, "structure": {"cell": {"a": 2.253, "c": 3.539}, "sites": [["Be", "2c", "1/3", "2/3", 0.25]], "relaxed_in": "vdW-DF2", "starting_structure": "a measured one from the Crystallography Open Database"}, "notes_on_the_results": {"notes": ["Optical vibrations at Γ in cm⁻¹: 471 (×2), 693.", "The root mean square of all the frequencies at Γ, with the three acoustic ones as zero, is 393 cm⁻¹."]}, "run_times": {"this_calculation": ["VASP, vdW-DF2 forces in one displaced cell for Γ phonons, 2 runs (2 atoms, 15,979 k-points): 22 to 50 s each on 16 vCPUs (AMD EPYC)."]}}